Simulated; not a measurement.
{"formula": "BiGaIr2S6", "space_group": "P2_1/m", "property": "point defect", "of": {"defect": "Ir vacancy", "site": ["Ir", "2e", 0.2516, 0.25, 0.7526]}, "method": {"name": "r²SCAN supercell at one k-point, searched from several starting structures in PBEsol, corrected for its size, and set against HSE06's band edges", "program": "VASP 6.6.1, with our DFT code for the band edges and the permittivity, and pydefect 0.10.1 for the correction"}, "notes": ["At a charge of −1 or above, the vacancy's holes can bond the anions around it in many ways. So further starting structures brought those anions together, or moved one towards the empty site. The most promising new structures, if any, were also relaxed in r²SCAN, and count where it finds them clearly lower. A still lower one isn't ruled out.", "Only the nearest neighbours are listed, so longer bonds may be left out."], "caution": "The crystal's structure or ground state is in some doubt; see the notes after the results.", "structure": {"cell": {"a": 10.56, "b": 3.683, "c": 11.565, "beta": 116.24}, "sites": [["Bi", "2e", 0.0995, 0.25, 0.372], ["Ga", "2e", 0.6623, 0.25, 0.9211], ["Ir", "2e", 0.2516, 0.25, 0.7526], ["Ir", "2e", 0.4572, 0.25, 0.3532], ["S", "2e", 0.0499, 0.25, 0.7963], ["S", "2e", 0.2537, 0.25, 0.1446], ["S", "2e", 0.4587, 0.25, 0.7228], ["S", "2e", 0.6322, 0.25, 0.5699], ["S", "2e", 0.6399, 0.25, 0.107], ["S", "2e", 0.8554, 0.25, 0.3917]], "relaxed_in": "r²SCAN", "starting_structure": "a calculated one from the Open Quantum Materials Database"}, "values": {"host_band_gap_eV": 1.65, "stable_charges": null, "transition_levels": [{"charges": "+1/-1", "above_valence_band_eV": null, "below_conduction_band_eV": null}, {"charges": "-1/-3", "above_valence_band_eV": null, "below_conduction_band_eV": null}], "formation_energy_with_fermi_level_at_valence_band_top_eV": {"+1": 2.29, "-1": null, "-3": 3.54}, "formation_energy_with_fermi_level_in_mid_gap_eV": 1.08, "growth_for_these_energies": {"favours_the_defect": "most", "chemical_potentials_from_elements_at_0_K_eV": {"Ir": -1.03}, "in_equilibrium_with": ["the phases into which the crystal would decompose, in its place", "solid BiIr₄S₈ (structure by analogy)", "solid Bi₂S₃ from the Materials Project", "solid IrS₂ from the Materials Project"]}, "opposite_growth": {"chemical_potentials_from_elements_at_0_K_eV": {"Ir": -0.13}, "in_equilibrium_with": ["the phases into which the crystal would decompose, in its place", "solid BiGa₂S₄ from the Materials Project", "solid BiIr₄S₈ (structure by analogy)", "solid BiIrS from the Materials Project", "solid Ga₃IrS₃ from our own calculations"], "adds_to_formation_energy_eV": 0.9}}, "ground_state": {"method": "r²SCAN", "program": "our DFT code", "energy_above_hull_meV_per_atom": 28, "magnetic_order": "none"}, "notes_on_the_results": {"notes": ["Charges from +1 to −3 were calculated, in a supercell of 60 atoms whose images lie 10.6 Å apart. There, at one mean-value k-point, away from Γ, VASP relaxed 31 defect structures with PBEsol, and then, with r²SCAN, the best at each charge that the defect held. A relaxation stops, often at its first step in the second functional, once it is predicted to gain under 4 meV more in the first or 8 meV in the second, and that gain is counted. One that runs out of steps may have up to 50 meV left. The size correction (after Kumagai and Oba) uses a static permittivity of 13 to 26 by axis. Of two sites it is on the one that is lowest at a charge of −3, by 0.39 eV in PBEsol. Its other charges were started only there, and on another site its levels may differ.", "Aligned by the mean electrostatic potential, HSE06's valence-band top lies 0.45 eV below r²SCAN's, and its conduction-band bottom 0.24 eV above r²SCAN's, whose gap is 0.96 eV with the supercell's settings. These values leave out spin–orbit coupling, which narrows the ground state's gap by 0.07 eV. Unless it is said below, a deep level stays put while those edges move, so its depth changes by that edge's shift.", "At a charge of −3, its 6 nearest S (at first 2.36 to 2.41 Å away) move by up to 0.4 Å outwards. At a charge of −1, its 6 nearest S (at first 2.36 to 2.41 Å away) move by up to 0.4 Å outwards and 0.3 Å inwards, and two S have formed a bond of 2.16 Å. At a charge of +1, one S atom nearby moves 1.5 Å towards the site, and then has 2 S at 2.15 Å.", "These energies put the crystal 28 meV per atom above its competing phases of other formulas, which is within the functional's error, so it is taken as level with them, which narrows the chemical potentials' range or fixes them.", "This method gives each carrier all of its band edge's move from r²SCAN to HSE06, or none of it, though a carrier may really take a part. Carriers that several atoms near the defect share are given none, which may leave the calculated state too low at a charge of −1. Carriers in a wide orbital are given all of it, which raises the calculated state by 0.4 eV at a charge of −2, and may be too much. So the energy at a charge of −1 or −2 turns on that, and isn't settled. That leaves the list of stable charges and the levels (+1/−1) and (−1/−3) unsettled.", "With the Fermi level at the valence-band top, Ga on Ir's site and a distant vacancy of Ga together seem to cost less, so there this vacancy may turn into such a pair.", "With the Fermi level near enough to the conduction-band bottom its energy is below zero, so it would form until it had pushed the Fermi level back.", "Separate calculations, on this crystal or similar ones, suggest that, at a charge of −1 or −2, the vacancy may have a lower structure than this search found, in which an atom of another element has left its own site for the empty one. So the values that this is estimated to change most aren't given, and others may be off by some tenths of an eV. The other values and notes are for the structures that were found, which may persist behind a barrier that wasn't calculated.", "The remaining notes are on the crystal's structure and ground state.", "Spin–orbit coupling narrows the gap in r²SCAN little, if at all. In our tests on such compounds of Pb, Bi or Po, that gap was typically 20 to 30% narrower than HSE06's, which may itself be too wide."], "on_the_method": {"known_error": "This sort of defect wasn't checked systematically, but donors' levels deeper than 0.1 eV were 0.4 eV from measured ones on average, and anion vacancies' 0.6 eV; formation energies were 0.5 eV off for Schottky and Frenkel pairs, nearly all in halides, and a like calculation of neutral oxygen vacancies was 0.8 eV off."}}, "run_times": {"this_property": ["Our DFT code, r²SCAN single point (20 atoms, 24 k-points): 22 s on 4 vCPUs (AMD EPYC).", "Our DFT code, r²SCAN single point (20 atoms, 100 k-points): 16 s on 16 vCPUs (AMD EPYC).", "Our DFT code, HSE06 single point with band energies (20 atoms, 48 k-points, bands at 4 k-points): 3.1 min on 32 vCPUs (AMD EPYC).", "Our DFT code, r²SCAN single point with band energies (20 atoms, 70 k-points, bands at 4 k-points): 10 s on 16 vCPUs (AMD EPYC).", "Our DFT code, r²SCAN DFPT Γ-point phonons, permittivity and Born charges with their ground state (20 atoms, 70 k-points, further k-points of its own for the field's response): 3.5 min on 16 vCPUs (AMD EPYC).", "pydefect, finite-size charge corrections, 37 runs: 2 to 4 s each on 4 vCPUs, summing to 90 s.", "Its runs, timed or not, include those on the perfect crystal, and any on an element, but not those behind its hull of competing phases."]}}